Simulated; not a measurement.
{"formula": "Ca2Au7Zn2", "space_group": "C2/m", "property": "electric field gradients and quadrupole couplings", "method": {"name": "r²SCAN", "program": "dft", "known_error": "These runs use's own PAW data, which differ from the ground state's."}, "notes": ["The gradients are for atoms at rest. Vzz is the tensor's principal value of largest size. A coupling is the size of eQVzz/h, for the isotope's tabulated quadrupole moment Q (Stone, IAEA, INDC(NDS)-0833, 2021). A site's number counts its element's sites in the structure's order.", "Spin–orbit coupling is left out, which can move the gradients at and beside Au. In our tests it moved some heavy elements' by next to nothing, and Bi's in Bi₂Se₃ by over half."], "caution": "Some of these results are doubtful; see the notes after them.", "values": {"sites": {"Ca": {"Vzz_1e21_V_per_m2": 3.64, "asymmetry": 0.16, "isotope": "43Ca", "quadrupole_coupling_size_MHz": 3.59, "highest_NQR_line_MHz": 0.768}, "Au1": {"Vzz_1e21_V_per_m2": 29.8, "asymmetry": 0.31, "Vzz_axis": "at 57° to its shortest bond (to Zn)", "isotope": "197Au", "quadrupole_coupling_size_MHz": 394, "highest_NQR_line_MHz": 200}, "Au2": {"Vzz_1e21_V_per_m2": 24.3, "asymmetry": 0.25, "Vzz_axis": "at 71° to its shortest bond (to Zn)", "isotope": "197Au", "quadrupole_coupling_size_MHz": 322, "highest_NQR_line_MHz": 163}, "Au3": {"Vzz_1e21_V_per_m2": -17.1, "asymmetry": 0.56, "Vzz_axis": "towards a neighbouring Au", "isotope": "197Au", "quadrupole_coupling_size_MHz": 226, "highest_NQR_line_MHz": 119}, "Zn": {"Vzz_1e21_V_per_m2": 7.79, "asymmetry": 0.08, "isotope": "67Zn", "quadrupole_coupling_size_MHz": 23.0, "highest_NQR_line_MHz": 6.88}}}, "structure": {"cell": {"a": 10.262, "b": 9.1, "c": 5.391, "beta": 116.41}, "sites": [["Ca", "4g", 0, 0.2465, 0], ["Au", "2c", 0, 0, 0.5], ["Au", "4i", 0.2736, 0, 0.0148], ["Au", "8j", 0.163, 0.2544, 0.6453], ["Zn", "4i", 0.2687, 0, 0.5119]], "relaxed_in": "r²SCAN", "starting_structure": "a calculated one from the Alexandria database"}, "ground_state": {"method": "r²SCAN", "program": "dft", "energy_above_hull_meV_per_atom": 61, "magnetic_order": "none"}, "notes_on_the_results": {"notes": ["By Löwdin's projections in the DFT code, Au1's d orbitals hold 9.76 electrons, and dxy + dx²−y² − (dxz + dyz)/2 − dz² is −0.03, with z along the axis of Vzz; Au2's d orbitals hold 9.77 electrons, and dxy + dx²−y² − (dxz + dyz)/2 − dz² is −0.03, with z along the axis of Vzz; Au3's d orbitals hold 9.74 electrons, and dxy + dx²−y² − (dxz + dyz)/2 − dz² is +0.02, with z along the axis of Vzz. These counts move charge from anions to cations, so they compare only between sites with like neighbours, and to about 0.03 electron. A positive imbalance makes Vzz more positive, but uneven p orbitals, which aren't counted, often outweigh it.", "The gradient at Au1, Au2 and Au3 is less sure than the known error says. Those of linear gold(I) were 11 to 38% too small, and those of square-planar gold(III) up to 1.9 mm/s off, most of all where the measured one is near zero.", "At Ca and Zn, a coarser mesh of k-points may change the gradient by up to a quarter, or by 0.04 × 10²¹ V/m² where it is small."]}, "run_times": {"this_property": ["r²SCAN single point with electric field gradients (11 atoms, 936 k-points): 41 s on 16 vCPUs (Intel Xeon).", "r²SCAN single point with electric field gradients on a coarser k-mesh as a check (11 atoms, 441 k-points): 71 s on 4 vCPUs (Intel Xeon).", "r²SCAN single point (11 atoms, 441 k-points): 28 s on 16 vCPUs (Intel Xeon).", "Together these used 23 vCPU-minutes."]}}